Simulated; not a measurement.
{"formula": "EuSc3(BO3)4", "space_group": "C2/c", "property": "effective masses", "method": {"name": "r²SCAN without spin–orbit coupling or phonons, as the bare bands' conductivity masses, averaged over each edge's carriers at 300 K", "program": "The DFT code and BoltzTraP2 26.3.1"}, "notes": ["A carrier's mass is the harmonic mean over directions.", "The distance to the next band is the least at one k-point, among the states within 0.1 eV of the edge.", "A density-of-states mass is that of one band with both spins which would hold as many carriers.", "Spin–orbit coupling on its heavy atoms can change the masses markedly.", "The moments are held in their order, which a real crystal may have lost at 300 K. Another order, even of nearly the same energy, can halve or double a heavy mass.", "Values are capped at 50 mₑ. A heavier mass is only rough, and the interpolation's noise can make it far too light.", "Coordinates of k are in the reciprocal axes of the conventional cell.", "The remaining notes are on the crystal's structure and ground state.", "r²SCAN puts Eu's filled 4f levels too high, which narrows the gap of a compound of divalent Eu or closes it, and its volume can be 5% too small. It also binds trivalent Eu too weakly, by about 0.6 eV for each Eu atom beyond its usual error, in our test against measurement.", "Beside the open 4f shell of trivalent Ce, Eu or Yb, the gap in r²SCAN usually opens at the 4f levels, and was 4 to 8 times too narrow in our tests on five oxides.", "r²SCAN can choose the wrong magnetic order, or give one to a crystal that really has none."], "caution": "Some of these results are doubtful; see the notes after them.", "structure": {"cell": {"a": 7.599, "b": 9.876, "c": 12.04, "beta": 105.32}, "sites": [["Eu", "4e", 0, 0.0421, 0.25], ["Sc", "4e", 0, 0.5703, 0.25], ["Sc", "8f", 0.0479, 0.2493, 0.5272], ["B", "8f", 0.2023, 0.3026, 0.2253], ["B", "8f", 0.2422, 0.0239, 0.9977], ["O", "8f", 0.065, 0.2382, 0.1465], ["O", "8f", 0.0928, 0.0869, 0.9263], ["O", "8f", 0.1171, 0.4036, 0.932], ["O", "8f", 0.1665, 0.2787, 0.7057], ["O", "8f", 0.2095, 0.4401, 0.2412], ["O", "8f", 0.2526, 0.3847, 0.5051]], "relaxed_in": "r²SCAN", "starting_structure": "a measured one from the Crystallography Open Database"}, "values": {"electron_mass_mₑ": "over 50", "electron_masses_by_direction_mₑ": {"at 6° from the normal to the bc plane": 47, "along b": "over 50", "at 6° from c": "over 50"}, "electron_density_of_states_mass_mₑ": 13, "effective_density_of_conduction_states_at_300_K_per_cm3": 1.2e+21, "conduction_bottom_at": "Γ", "distance_to_the_next_conduction_band_of_its_spin_eV": 0.0, "distance_to_the_conduction_bottom_of_the_other_spin_eV": 4.0, "hole_mass_mₑ": 4.1, "hole_masses_by_direction_mₑ": {"along b": 2.1, "at 2° from a": 5.8, "at 2° from the normal to the ab plane": 11}, "hole_density_of_states_mass_mₑ": 4.0, "effective_density_of_valence_states_at_300_K_per_cm3": 2e+20, "valence_top_at": "near k = (0.14, 0, 0.18)", "distance_to_the_next_valence_band_of_its_spin_eV": 0.0, "distance_to_the_valence_top_of_the_other_spin_eV": 0.05}, "ground_state": {"method": "r²SCAN", "program": "dft", "energy_above_hull_meV_per_atom": 11, "magnetic_order": "ferromagnetic", "kind_of_order_is_decided_in_this_method": false}, "notes_on_the_results": {"notes": ["Electrons, whose edge lies at Γ: 47.2 mₑ at 6° from the normal to the bc plane, 110 along b and 130 at 6° from c, with a harmonic mean of 79. Their density-of-states mass, that of one band with both spins which would hold as many carriers as all their valleys do, is 13.4 mₑ. At the edge's own wavevector, the next band of its spin lies 0.02 eV higher. Among the states within 0.1 eV of the edge, that vertical distance falls to zero. The other spin's edge lies about 4.00 eV higher.", "The valence band comes within 0.02 eV of its top at Γ too.", "HSE06 puts the conduction bottom near k = (0.14, 0, 0.17), so the electrons' masses may differ from these.", "The gap of these bands, 0.27 eV, is well under HSE06's, 2.52, so their edges may be other states than the real ones, or have other shapes.", "The remaining notes are on the crystal's structure and ground state.", "Its Eu has a moment of about 6 μB, which marks it as trivalent, or nearly so. The real trivalent ion has no moment in its ground state, since its orbital moment, which is left out here, cancels its spin. r²SCAN also puts its one empty majority-spin 4f level at or just above the Fermi level, which closes any real gap or makes it far too narrow.", "The magnetic order is undecided, since the lowest states are too close to rank with confidence."], "on_the_method": {"known_error": "We have no test on magnets or on bands as narrow as its electrons' and holes', whose masses depend strongly on the functional, and whose real carriers often hop as small polarons."}}, "run_times": {"this_property": ["r²SCAN single point with band energies, 8 runs (40 atoms, 96 k-points, spin-polarised): from 31 s (bands at 2 k-points) to 2.2 min (bands at 160 k-points) on 16 vCPUs (AMD EPYC), summing to 12 min.", "BoltzTraP2, band interpolation and Boltzmann transport (40 atoms, 16 bands, 384 irreducible k-points): 7 s on 4 vCPUs (AMD EPYC).", "Together these used 3.2 vCPU-hours."]}}